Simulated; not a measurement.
{"formula": "BaSeO3", "space_group": "P2_1/m", "property": "Seebeck coefficient against doping and temperature", "of": {"carriers": "holes"}, "method": {"name": "Boltzmann equation at a constant relaxation time, on HSE06's bands with spin–orbit coupling, as our own script fitted them to its levels and r²SCAN's", "program": "The DFT code and BoltzTraP2 26.3.1"}, "notes": ["BoltzTraP2 interpolated the bands from 257 k-points that symmetry leaves distinct, and misses further points near the edges by about 1 meV.", "Each mass is that of one parabolic band with as many holes and the same conductivity or Seebeck coefficient.", "The values without an axis are for grains of all orientations side by side. In so low a symmetry the axes are the conductivity's principal ones, which are found anew at each doping and temperature.", "While one sign of carrier conducts, the coefficient depends on how the relaxation time changes with energy, and not on its length. The second set of values has scattering in proportion to the density of states, which in doped crystals missed measurements by more, nearly always falling short, and sometimes had the wrong sign.", "Doping only moves the Fermi level in the static crystal's bands, which is crude at 10²¹ per cm³. Phonon drag and polarons are left out, and whether the crystal can be so doped or so heated isn't calculated.", "The remaining notes are on the crystal's structure and ground state.", "The gap in r²SCAN is typically 20 to 30% too narrow, by our tests."], "caution": "Some of these results are doubtful; see the notes after them.", "values": {"net_doping_per_cm3": [1e+18, 1e+19, 1e+20, 1e+21], "seebeck_coefficient_microvolt_per_K": {"300 K": [651, 453, 258, 89], "600 K": [732, 534, 336, 150], "900 K": [776, 577, 380, 187]}, "seebeck_coefficient_with_scattering_by_density_of_states_microvolt_per_K": {"300 K": [601, 404, 213, 53], "600 K": [684, 486, 290, 106], "900 K": [731, 533, 335, 145]}, "seebeck_coefficient_by_axis_microvolt_per_K": {"best conducting": {"300 K": [653, 455, 260, 94], "600 K": [738, 540, 343, 158], "900 K": [782, 584, 386, 192]}, "second": {"300 K": [647, 449, 253, 72], "600 K": [710, 511, 313, 117], "900 K": [744, 546, 347, 150]}, "third": {"300 K": [650, 452, 259, 111], "600 K": [758, 559, 363, 183], "900 K": [809, 611, 413, 221]}}, "conductivity_over_relaxation_time_1e18_per_ohm_m_s": {"300 K": [0.013, 0.13, 1.3, 11], "600 K": [0.011, 0.11, 1.1, 9.6], "900 K": [0.0091, 0.091, 0.9, 8.2]}, "conductivity_over_relaxation_time_by_axis_1e18_per_ohm_m_s": {"best conducting": {"300 K": [0.02, 0.2, 2.0, 18], "600 K": [0.017, 0.17, 1.7, 16], "900 K": [0.015, 0.15, 1.5, 14]}, "second": {"300 K": [0.014, 0.14, 1.3, 11], "600 K": [0.01, 0.1, 1.0, 8.3], "900 K": [0.0076, 0.076, 0.75, 6.3]}, "third": {"300 K": [0.0051, 0.051, 0.5, 4.5], "600 K": [0.0047, 0.047, 0.47, 4.6], "900 K": [0.0046, 0.046, 0.45, 4.5]}}, "fermi_level_below_the_valence_band_top_eV": {"300 K": [-0.13, -0.07, -0.01, 0.09], "600 K": [-0.32, -0.2, -0.08, 0.07], "900 K": [-0.54, -0.36, -0.18, 0.02]}, "conductivity_mass_in_electron_masses": {"300 K": [2.2, 2.2, 2.2, 2.5], "600 K": [2.6, 2.6, 2.6, 2.9], "900 K": [3.1, 3.1, 3.1, 3.4]}, "seebeck_mass_in_electron_masses": {"300 K": [3.4, 3.4, 3.4, 3.1], "600 K": [3.2, 3.2, 3.2, 3.1], "900 K": [3.0, 3.0, 3.0, 2.8]}, "highest_power_factor_over_relaxation_time_1e10_W_per_m_K2_s": {"300 K": 11, "600 K": 22, "900 K": 29}, "doping_at_that_power_factor_per_cm3": {"300 K": 4e+20, "600 K": 8e+20, "900 K": 1e+21}, "seebeck_coefficient_at_that_power_factor_microvolt_per_K": {"300 K": 158, "600 K": 167, "900 K": 187}, "gap_of_these_bands_eV": 5.28}, "structure": {"cell": {"a": 4.71, "b": 5.658, "c": 6.866, "beta": 107.11}, "sites": [["Ba", "2e", 0.1566, 0.25, 0.292], ["Se", "2e", 0.4322, 0.25, 0.838], ["O", "2e", 0.8069, 0.25, 0.8808], ["O", "4f", 0.3236, 0.017, 0.6768]], "relaxed_in": "r²SCAN", "starting_structure": "a calculated one from the Materials Project"}, "ground_state": {"method": "r²SCAN", "program": "dft", "energy_above_hull_meV_per_atom": 0, "magnetic_order": "none"}, "notes_on_the_results": {"notes": ["The bands are r²SCAN's, corrected by a fit to HSE06's own levels at 53 k-points. Near the edges the fit misses a point that is left out of it by about 1 meV, on average.", "The bands have a gap of 5.28 eV, against a gap of 4.36 eV in r²SCAN with spin–orbit coupling.", "Within 0.3 eV of their top, the valence bands have maxima at a point near k = (0.5, 0.29, −0.5) (2 valleys). Here k is in the reciprocal axes of the conventional cell. Valleys with a barrier of under 15 meV between them count as one.", "The highest power factor is sought among the dopings of 10¹⁷ to 10²¹ per cm³ that give the coefficient the carriers' own sign, and leave the Fermi level within 0.5 eV of the gap. At 900 K it is still rising at one of those limits."], "on_the_method": {"known_error": "In our only tests with gaps over 1 eV in r²SCAN, on three oxides and TiCoSb, whose gaps reach 2.2 eV, it fell short of all 14 measured coefficients, typically by a third."}}, "run_times": {"this_property": ["r²SCAN+SOC single point with band energies, 5 runs (10 atoms, 60 k-points): from 12 s (bands at 11 k-points) to 30 s (bands at 97 k-points) on 16 vCPUs (AMD EPYC), summing to 1.7 min.", "Gaussian-process model of a hybrid's correction to the bands, 3 runs: 2 s each on 4 vCPUs (AMD EPYC), summing to 6 s.", "HSE06+SOC single point with band energies, 2 runs (10 atoms, 24 k-points, light settings): 1.9 min (bands at 19 k-points) and 2.1 min (bands at 23 k-points) on 16 vCPUs (AMD EPYC).", "BoltzTraP2, band interpolation and Boltzmann transport (10 atoms, 8 bands, 257 irreducible k-points): 5 s on 4 vCPUs (AMD EPYC).", "BoltzTraP2, band interpolation and search for valleys (10 atoms, 8 bands, 257 irreducible k-points): 3 s on 4 vCPUs (AMD EPYC).", "Together these used 93 vCPU-minutes."]}}